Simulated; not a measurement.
{"formula": "Al2Se3", "space_group": "Cc", "property": "electric field gradients and quadrupole couplings", "method": {"name": "r²SCAN", "program": "dft", "known_error": "In our tests on 74 crystals, 83 quadrupole couplings of various elements lay typically 10% from the measured ones, and within 25% four times in five, though small ones can be far off."}, "notes": ["The gradients are for atoms at rest. Vzz is the tensor's principal value of largest size. A coupling is the size of eQVzz/h, for the isotope's tabulated quadrupole moment Q (Stone, IAEA, INDC(NDS)-0833, 2021). A site's number counts its element's sites in the structure's order.", "The remaining notes are on the crystal's structure and ground state.", "The gap in r²SCAN is typically 20 to 30% too narrow, by our tests."], "structure": {"cell": {"a": 11.823, "b": 6.778, "c": 7.392, "beta": 121.09}, "sites": [["Al", "4a", 0, 0.0658, 0], ["Al", "4a", 0.1589, 0.4036, 0.4878], ["Se", "4a", 0.0291, 0.4141, 0.1034], ["Se", "4a", 0.2021, 0.0885, 0.6276], ["Se", "4a", 0.3628, 0.4111, 0.1151]], "relaxed_in": "r²SCAN", "starting_structure": "a measured one from the Crystallography Open Database"}, "values": {"sites": {"Al1": {"Vzz_1e21_V_per_m2": -2.0, "asymmetry": 0.2, "Vzz_axis": "towards a neighbouring Se", "isotope": "27Al", "quadrupole_coupling_size_MHz": 7.09, "highest_NQR_line_MHz": 2.11}, "Al2": {"Vzz_1e21_V_per_m2": -1.85, "asymmetry": 0.37, "Vzz_axis": "towards a neighbouring Se", "isotope": "27Al", "quadrupole_coupling_size_MHz": 6.56, "highest_NQR_line_MHz": 1.92}, "Se1": {"Vzz_1e21_V_per_m2": -16.6, "asymmetry": 0.05}, "Se2": {"Vzz_1e21_V_per_m2": -21.5, "asymmetry": 0.54}, "Se3": {"Vzz_1e21_V_per_m2": -16.5, "asymmetry": 0.12}}}, "ground_state": {"method": "r²SCAN", "program": "dft", "energy_above_hull_meV_per_atom": 0, "magnetic_order": "none"}, "notes_on_the_results": {"notes": ["By Löwdin's projections, Al1's p orbital along the axis of Vzz holds 0.57 electrons, and the two across it 0.53 each on average; Al2's p orbital along the axis of Vzz holds 0.56 electrons, and the two across it 0.54 each on average. These counts move charge from anions to cations, so they compare only between sites with like neighbours, and to about 0.03 electron. So small an imbalance says little about the gradient."]}, "run_times": {"this_property": ["r²SCAN single point with electric field gradients (10 atoms, 144 k-points): 12 s on 4 vCPUs (AMD EPYC).", "r²SCAN single point (10 atoms, 144 k-points): 20 s on 4 vCPUs (AMD EPYC).", "Together these used 2.1 vCPU-minutes."]}}